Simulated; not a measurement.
{"film": "Ir", "face": "Ir(111)", "precursor": "Ir(EtCp)(chd)", "co_reactants": ["O2"], "abbreviations": {"EtCpH": "1-ethylcyclopentadiene, C7H10", "EtCp": "ethylcyclopentadienyl, C7H9", "chd": "1,3-cyclohexadiene, C6H8", "C6H6": "benzene, C6H6"}, "about": "A calculated cycle of thermal atomic layer deposition (ALD), in growth on one face of the film itself, so it says nothing of nucleation on another material. Its values are calculated, and use a measurement only where they say so. The precursor and the process may never have been tried, and volatility wasn't calculated. * marks an adsorbed species, (g) a gas and (s) a solid. Formulas show which atoms are joined, and no multiple bonds.", "caveat": "In rev-vdW-DF2's tests of this slab with Cl, CO and an adatom, a finer k-mesh than the energies' moved an energy of adsorption by up to 0.02 eV (1.0%), a wider cell (where the site was the same) by 0.05 eV (2.3%), and more held layers by 0.06 eV (2.9%), where the percentages are of those energies' mean size.", "series": ["Thermal ALD on Ir(111) with O2, in which the metal's precursor changes", "Thermal ALD on Ir(111) from Ir(EtCp)(chd), in which the co-reactant changes", "Thermal ALD from Ir(EtCp)(chd) and O2, in which the film or its face changes"], "conditions": "Ir(EtCp)(chd) at 10 Pa for 2 s, then O2 at 100 Pa for 10 s, each followed by 5 s in vacuum.", "method": {"slab": "The slab was cut from the crystal at rev-vdW-DF2's lattice (a = 3.859 Å), and is 11.1 Å thick, with its lowest 67% of atoms held.", "dft": "Plane-wave PAW DFT in our DFT code. Each adsorbed fragment and each step was calculated alone on a slab about 11 to 14 Å wide. Learned potentials proposed poses and paths, and rev-vdW-DF2 gave the structures and the adsorbates' harmonic vibrations. r²SCAN+rVV10, optB88-vdW and RPBE are single points on those. optB88-vdW is close kin to rev-vdW-DF2, so their agreement shows little. RPBE has no dispersion, and can leave a molecule unbound on those structures, which acts as a false barrier to its landing, so its kinetics means little for bulky precursors.", "network": "The steps were listed by rule: the loss of each ligand, the scissions of small fragments, chosen transfers of H and of ligands, and the ways to volatile products. A step outside that list may be faster. A metal complex or silane that any of our cycles doses is taken only in the pose in which it lands, even where a step makes it on the face. Some have a form that is lower by 0.2 to about 2 eV, so such a step can be far too slow. A larger ligand breaks down only by the one or two routes that a rough search with the learned potential PET-MAD found easiest, and takes H in one order. That choice matters: for one Ru precursor, adding other cycles' carbon fragments cut the growth 7 to 600 times, and the precursor's own deposition thousands of times.", "rates": "Harmonic transition-state theory, on the adsorbates' own modes less a saddle's lowest, with those under 50 cm⁻¹ raised to that, and ideal gases with their full entropy. There's no tunnelling, and equivalent paths count once. Diffusion and a molecule's landing in its adsorbed state are assumed to have no barrier. An atom joins or leaves a solid, with no barrier, as a bare adatom. On a flat face a lone one usually lies well above the solid, so the last ligand may leave more easily at a real step or island. A metal atom can also do so with one of the face's O, as at a kink, and in a further run with one halogen. Either can give etching, which may or may not be real. Where DFT's layers of a compound film's own elements, or of Al or Zn, gather into islands, atoms also pass straight between those and the solids, which can speed etching as well as growth, though a step's values are a lone adatom's. Other atoms first have to leave theirs.", "simulation": "Our own mean-field rate equations, with 15 sites a nm² and nothing fitted to measurements, ran from the clean face for up to 100 cycles. Residues can go on building up for thousands, so even a growth that isn't marked as still changing may later fall, or stop. By-products never return, one with a metal, Si or B but no C or H leaves no faster than its vapour pressure in that functional allows (where it isn't also a reactant, and the calculated solids and 100 Pa of O2 can make it up; RPBE's is often many powers of ten above the others', and can give false etching), and the face keeps its structure. In a cycle, residues stay on top and block the face, and a solid that their chemical potentials favour is only noted. The precursor was also run by itself, on the steps that all its cycles on this face share, and once more with its metal's carbides, nitrides, oxides and phosphides free to grow and one atomic layer of the film within reach. Any carbon of its own can also become graphite, with no barrier, in a third such run, and in no other. In those three its own O, and its N except on a nitride, are crowded as its other fragments are. No other solid has a surface of its own, so the model can miss the growth of an oxide that ends a real window. The cycles ended sooner only where they repeated exactly, or were very slow to integrate. Any others are marked as still changing if their deposit varied by over 5% plus 0.005 atoms a nm² in the last 30, unless they swing. A swing's mean can depend on the time steps. Bare foreign adatoms that are under 1e-20 a site name no solid, unless the face also holds islands of them, or bare carbon chains.", "crowding": "A fragment's binding weakens as in DFT's layers of it, or of one with the same two or more atoms other than H, and steeply beyond the densest, which a small cell can make too sharp for a large ligand. Any other, and NH3, is raised by the layer's spreading pressure times its van der Waals footprint, and if it's volatile by at most its binding. Any attraction in DFT's layers is left out, unless single atoms gather into islands. A gas with a calculated vapour pressure counts as volatile above 1e-4 Pa, a sharp switch that can itself start or stop the growth. Only this cycle's own layers lend their curves, so another cycle on this face may crowd the same fragment differently. A molecule that may lie on top of the layer takes almost no room, so one that evaporates slowly can pile up past a layer. A metal complex's saddle is raised as its reactants are, and any other by the mean of its two sides. There are no hydrogen bonds between unlike species, so NH3 and H2O are hindered too much. In 5678 of our rev-vdW-DF2 calculations of a fragment or a saddle in a layer of another, made after this rule was chosen, the mean rise was 0.52 eV, and 0.80 eV by this rule, whose mean error was 0.50 eV (77% of the rises' mean size). 40% of those layers were of O, CO, Cl or F, and 75% on pure metals. A full layer can jam, since a step's products need their whole size in it, which can give a false lack of growth. Growth can be very sensitive to those sizes: making one residue 7% smaller cut one cycle's a hundredfold, and giving fragments that differ only in H their own sizes, in place of one, moved some onsets by over 200 K, in several functionals alike. The model also assumes that H crowds only H, that bare metal atoms crowd only each other, that a co-reactant's own O, N, halogen, Si, B, Al or Zn species crowd only each other (but for O beside a halide or oxide precursor), and that all the rest crowd each other. In DFT's layers those groups do crowd each other. The assumption stands in for a real layer's defects and for reactions on top of it, so the groups' amounts can add up to more than a real face holds. One further run has a single group. Where a layer was calculated in two cells, and its lone fragment binds more strongly in the wider one than in the narrower, that gain is left out, as is any smaller repulsion."}, "checks_against_measurements": ["This model missed our pass mark against published processes (70% of each outcome right, and temperatures within 50 K, better than guessing their median and 75% in order). So did an earlier version, whose cases guided its changes. It ran at its own doses, on flat faces, and is fitted to no case, but wasn't built blind to any. Growth counted, self-limited or not, at any temperature that the paper tried, unless one foreign solid stayed favoured. The figures are rev-vdW-DF2's. Its new cases are too few for a pass. Of 6 processes that grew the metal, it grew it in 3, but all of those are just old cases with one more dose. In 6 that grew an oxide or a nitride, it grew no metal, but nothing else either. For 7 precursors, its temperatures of decomposition were a mean 219 K from the published ones (42% of the absolute temperature; +162 K with its sign), or 120 K (23%; +40 K) if their carbon can become graphite, against 85 K for guessing their median. Many of the published ones are only upper bounds, and one is disputed. On the old cases, which are no test of the changes, it grew the metal in 19 of the 24 that did (RPBE in 4, and rev-vdW-DF2 in 2 if every adsorbate crowds every other), and wrongly in 3 of the 11 that didn't. It was off by 78 K (16%; +58 K) in 18 lowest reported temperatures of growth, against 47 K for guessing, and by 267 K (50%; +255 K) in 8 of decomposition, or 126 K (24%; +37 K) with graphite, against 86 K. Temperatures outside 50 to 650 °C count as those ends, and without graphite 9 of the 15 precursors didn't decompose below 650 °C. Most of the processes that grew the metal burn the ligands of Ru, Rh or Ir, and none confirms the model's growth from a chloride, or of a silicide or an aluminide.", "Against the tabulated enthalpies of 26 whole reactions of 12 precursors (halides, carbonyls and RuO₄), for each molecule of precursor, the mean absolute error was 1.57 eV (47% of the mean size) in rev-vdW-DF2, 1.59 (47%) in r²SCAN+rVV10, 1.94 (57%) in optB88-vdW and 1.76 (52%) in RPBE. Every one was too far uphill in every method, so the methods' spread doesn't show this error. VASP repeated three of them in all but RPBE, and was a further 0.05 to 0.36 eV uphill (2% to 13% of the error). In rev-vdW-DF2, 93 differences between them of over 0.3 eV (5.1 on average) were 15% off, and 95% had the right sign. So rev-vdW-DF2 missed our pass mark (0.5 eV and 15%). For 3 that burn two precursors' ligands, the mean absolute error was 5.53 eV (8.9% of the mean size) in rev-vdW-DF2, 4.46 (7.1%) in r²SCAN+rVV10, 5.67 (9.1%) in optB88-vdW and 4.88 (7.8%) in RPBE. So rev-vdW-DF2 missed our pass mark (the same).", "Against 15 barriers of small molecules on Ru, Rh, Ir and NiAl, derived from measurements (three are those of functionals that match molecular beams, one of them RPBE), the mean absolute error was 0.41 eV (46% of the mean size) in rev-vdW-DF2, 0.50 (55%) in r²SCAN+rVV10, 0.35 (39%) in optB88-vdW and 0.16 (18%) in RPBE. On average rev-vdW-DF2 put the 7 from the gas 0.56 eV (77%) too low, the 5 splittings on the surface 0.29 eV (31%) too low and the 3 recombinations 0.28 eV (22%) too high. In rev-vdW-DF2, 29 differences between them of over 0.2 eV (0.87 on average) were 58% off, and 86% had the right sign. So rev-vdW-DF2 missed our pass mark (0.2 eV and 25%, with differences under 50% off and 85% right in sign). RPBE met it. Trends between faces are barely tested. No measured case had a halogen, a precursor or a large ligand, or was on Mo or a silicide.", "Against 9 binding energies of H, O and small molecules on Ru, Rh and Ir, derived from measurements, the mean absolute error was 0.33 eV (29% of the mean size) in rev-vdW-DF2, 0.49 (43%) in r²SCAN+rVV10, 0.33 (29%) in optB88-vdW and 0.29 (25%) in RPBE. In rev-vdW-DF2, all of them were too strong. RPBE's error is mostly that of NH₃ and two alkanes, which it binds too weakly or not at all. In rev-vdW-DF2, 7 differences between them of over 0.2 eV (0.61 on average) were 25% off, and 100% had the right sign. So rev-vdW-DF2 missed our pass mark (0.2 eV and 25%, with differences under 50% off and 85% right in sign). Trends between faces are barely tested. No measured case had a halogen, a precursor or a large ligand, or was on Mo or a compound."], "this_network": {"fragments": 116, "steps": {"with a saddle": 200, "with no saddle on their lowest proposed path": 1, "with an estimated top": 6, "left out for want of a value": 1}, "layers": 12, "left_out": ["CH3CH* + O* → CH3C* + OH*"]}, "how_steps_are_given": "Each functional's list is the reaction energy and the barrier (electronic, in eV), and log10 of the rate constant per second at 200, 300 and 400 °C. All are for the bare face, and count from reactants that lie apart, so crowding changes them. A rate is the constant times each reactant's coverage, and a landing's is for one site at its dose's pressure. The bonds and the prefactor are rev-vdW-DF2's, and the prefactor goes with the electronic barrier at 300 °C. The lists of fastest steps rank only scissions, chosen transfers and desorption, and not additions or most other reverse steps, which may be faster.", "cycle": {"simulation": "rev-vdW-DF2's at 325 °C", "outcome": "self-limited growth", "its last cycle's balance for each Ir atom, to two figures, without traces but with side reactions, which an endless supply of gas can make huge": "1.1 Ir(EtCp)(chd)(g) + 16 O2(g) → Ir(s) + 0.089 IrO3(g) + 0.18 C6H6(g) + 13 CO2(g) + 2.5 H2(g) + 6.2 H2O(g)", "route": "One closed route along that cycle's net flows, for one unit of Ir. Others run beside it, so its net reaction needn't be the balance.", "net": {"reaction": "Ir(EtCp)(chd)(g) + 69/4 O2(g) → Ir(s) + 13 CO2(g) + 17/2 H2O(g)", "electronic energy, and free energy at 200, 300 and 400 °C with each gas at 1 bar, in eV": {"rev-vdW-DF2": [-72.08, -73.65, -74.07, -74.49], "r²SCAN+rVV10": [-71.38, -72.95, -73.36, -73.79], "optB88-vdW": [-72.14, -73.71, -74.13, -74.55], "RPBE": [-71.07, -72.64, -73.06, -73.48]}, "agreement": "The functionals agree on the sign at 300 °C, where they differ by up to 1.07 eV, or 1% of its mean size.", "by_other_methods": {"about": "Enthalpy at 298 K, partly from measurement. The gases and the solid's free atoms are in each method, in Gaussians, with rev-vdW-DF2's vibrations. The atoms condense by their elements' measured enthalpies of sublimation (CRC Handbook, 2000), and a compound forms from its elements in rev-vdW-DF2. It has no spin–orbit coupling, whose lowering of a heavy atom would put deposition further downhill. No rate or simulation uses it. Against the tabulated enthalpies of 12 reductions of gaseous halides and oxides by H₂, the mean absolute error was 0.46 eV (20% of the mean size) in ωB97M-V, 0.55 (23%) in ωB97M(2) and 0.35 (15%) in CCSD(T). So ωB97M-V missed our pass mark (0.5 eV and 15%). On the 26 reactions by which the slabs' methods were checked, the mean absolute error was 0.72 eV (21% of the mean size) in ωB97M-V, 0.85 (25%) in ωB97M(2) and 0.32 (9.4%) in CCSD(T). On the 3 that burn ligands, the mean absolute error was 1.68 eV (2.7% of the mean size) in ωB97M-V, 1.68 (2.7%) in ωB97M(2) and 0.32 (2.1%) in CCSD(T) (on the 1 that gave a value). No scored case had Rh or Ir.", "enthalpy_at_25_°C_eV": {"CCSD(T)": -75.81, "ωB97M-V": -74.62, "ωB97M(2)": -74.19}}}, "doses": [{"dose": "Ir(EtCp)(chd)", "sum": "Ir(EtCp)(chd)(g) + 11/2 O* → Ir(s) + CCHCHC(C)CHC* + CCHCHCHC* + 11/2 H2O(g) + C*", "steps": [{"step": "Ir(EtCp)(chd)(g) → Ir(EtCp)(chd)*", "rev-vdW-DF2": [-1.29, 0.0, 3.6, 3.6, 3.5], "r²SCAN+rVV10": [-1.71, 0.0, 3.6, 3.6, 3.5], "optB88-vdW": [-1.39, 0.0, 3.6, 3.6, 3.5], "RPBE": [0.55, 0.55, -7.9, -6.9, -6.1]}, {"step": "Ir(EtCp)(chd)* → Ir(chd)* + (EtCp)*", "note": "Its top is the highest of several saddles.", "rev-vdW-DF2": [-2.9, 0.42, 9.3, 9.9, 10.4], "r²SCAN+rVV10": [-3.12, 0.38, 9.8, 10.3, 10.7], "optB88-vdW": [-2.75, 0.55, 8.0, 8.8, 9.4], "RPBE": [-2.21, 1.06, 2.5, 4.3, 5.6], "bonds_at_the_saddle": "Ir–C 2.13 Å", "log10_prefactor": 13.6}, {"step": "Ir(chd)* → Ir(cyclo[CH2CHCHCHCHCH])* + H*", "rev-vdW-DF2": [-0.08, 0.57, 8.1, 8.8, 9.4], "r²SCAN+rVV10": [-0.14, 0.59, 7.8, 8.7, 9.2], "optB88-vdW": [-0.04, 0.58, 8.0, 8.8, 9.3], "RPBE": [0.04, 0.87, 4.9, 6.2, 7.2], "bonds_at_the_saddle": "C–H 1.53 Å", "log10_prefactor": 13.9}, {"step": "(EtCp)* → cyclo[C(CHCH3)CHCHCHCH]* + H*", "rev-vdW-DF2": [-0.56, 0.42, 9.7, 10.3, 10.8], "r²SCAN+rVV10": [-0.69, 0.35, 10.5, 10.9, 11.3], "optB88-vdW": [-0.5, 0.51, 8.7, 9.5, 10.0], "RPBE": [-0.36, 0.56, 8.2, 9.0, 9.7], "bonds_at_the_saddle": "C–H 1.39 Å", "log10_prefactor": 14.0}, {"step": "Ir(cyclo[CH2CHCHCHCHCH])* → Ir* + cyclo[CH2CHCHCHCHCH]*", "rev-vdW-DF2": [0.1, 0.68, 4.5, 5.6, 6.4], "r²SCAN+rVV10": [0.0, 0.62, 5.2, 6.2, 6.9], "optB88-vdW": [0.19, 0.78, 3.5, 4.8, 5.7], "RPBE": [0.91, 1.55, -4.7, -2.0, -0.1], "bonds_at_the_saddle": "Ir–C 2.31 Å", "log10_prefactor": 11.6}, {"step": "cyclo[C(CHCH3)CHCHCHCH]* → cyclo[C(CHCH2)CHCHCHCH]* + H*", "rev-vdW-DF2": [-0.11, 0.69, 6.5, 7.6, 8.4], "r²SCAN+rVV10": [-0.17, 0.67, 6.8, 7.9, 8.6], "optB88-vdW": [-0.03, 0.81, 5.4, 6.7, 7.6], "RPBE": [0.09, 0.87, 4.6, 6.1, 7.1], "bonds_at_the_saddle": "C–H 1.48 Å", "log10_prefactor": 13.7}, {"step": "cyclo[C(CHCH2)CHCHCHCH]* → cyclo[C(CHCH)CHCHCHCH]* + H*", "rev-vdW-DF2": [0.07, 0.71, 6.8, 8.0, 8.8], "r²SCAN+rVV10": [-0.05, 0.63, 7.7, 8.7, 9.4], "optB88-vdW": [0.15, 0.82, 5.6, 7.0, 7.9], "RPBE": [0.12, 0.77, 6.1, 7.4, 8.3], "bonds_at_the_saddle": "C–H 1.47 Å", "log10_prefactor": 14.2}, {"step": "cyclo[C(CHCH)CHCHCHCH]* → cyclo[C(CHC)CHCHCHCH]* + H*", "rev-vdW-DF2": [0.06, 0.56, 8.6, 9.4, 10.0], "r²SCAN+rVV10": [0.03, 0.53, 8.9, 9.7, 10.3], "optB88-vdW": [0.1, 0.62, 8.0, 8.9, 9.6], "RPBE": [0.09, 0.58, 8.3, 9.2, 9.8], "bonds_at_the_saddle": "C–H 1.54 Å", "log10_prefactor": 14.3}, {"step": "cyclo[C(CHC)CHCHCHCH]* → cyclo[C(CHC)CCHCHCH]* + H*", "rev-vdW-DF2": [0.53, 1.11, 2.8, 4.6, 5.9], "r²SCAN+rVV10": [0.48, 1.11, 2.7, 4.6, 5.9], "optB88-vdW": [0.61, 1.22, 1.5, 3.6, 5.0], "RPBE": [0.58, 1.19, 1.9, 3.9, 5.3], "bonds_at_the_saddle": "C–H 1.56 Å", "log10_prefactor": 14.3}, {"step": "cyclo[CH2CHCHCHCHCH]* → C6H6* + H*", "rev-vdW-DF2": [-0.47, 0.44, 9.3, 9.9, 10.4], "r²SCAN+rVV10": [-0.54, 0.41, 9.6, 10.2, 10.6], "optB88-vdW": [-0.41, 0.54, 8.2, 9.0, 9.6], "RPBE": [-0.35, 0.55, 8.1, 9.0, 9.6], "bonds_at_the_saddle": "C–H 1.50 Å", "log10_prefactor": 13.8}, {"step": "cyclo[C(CHC)CCHCHCH]* → cyclo[C(CHC)CCCHCH]* + H*", "rev-vdW-DF2": [0.47, 1.09, 3.6, 5.5, 6.9], "r²SCAN+rVV10": [0.55, 1.16, 3.0, 5.0, 6.4], "optB88-vdW": [0.32, 1.01, 4.5, 6.3, 7.5], "RPBE": [0.08, 0.84, 6.3, 7.8, 8.8], "bonds_at_the_saddle": "C–H 1.49 Å", "log10_prefactor": 15.2}, {"step": "C6H6* → cyclo[CCHCHCHCHCH]* + H*", "rev-vdW-DF2": [0.56, 1.2, 2.2, 4.2, 5.7], "r²SCAN+rVV10": [0.47, 1.16, 2.6, 4.5, 5.9], "optB88-vdW": [0.62, 1.29, 1.2, 3.4, 4.9], "RPBE": [0.6, 1.26, 1.6, 3.7, 5.2], "bonds_at_the_saddle": "C–H 1.58 Å", "log10_prefactor": 14.7}, {"step": "cyclo[C(CHC)CCCHCH]* → CCHCHC(C)CHC*", "note": "Its top is the highest of several saddles.", "rev-vdW-DF2": [-0.96, 0.18, 11.5, 11.8, 12.0], "r²SCAN+rVV10": [-1.16, 0.16, 11.7, 11.9, 12.1], "optB88-vdW": [-0.8, 0.26, 10.6, 11.0, 11.3], "RPBE": [-0.69, 0.26, 10.6, 11.0, 11.3], "bonds_at_the_saddle": "C–C 1.81 Å", "log10_prefactor": 13.3}, {"step": "cyclo[CCHCHCHCHCH]* → cyclo[CCCHCHCHCH]* + H*", "rev-vdW-DF2": [0.26, 1.01, 3.8, 5.6, 6.9], "r²SCAN+rVV10": [0.37, 1.17, 2.1, 4.2, 5.7], "optB88-vdW": [0.09, 0.84, 5.6, 7.1, 8.1], "RPBE": [-0.25, 0.51, 9.1, 10.0, 10.7], "bonds_at_the_saddle": "C–H 1.23 Å", "log10_prefactor": 14.5}, {"step": "cyclo[CCCHCHCHCH]* → CCHCHCHCHC*", "rev-vdW-DF2": [-0.6, 1.0, 3.3, 5.1, 6.3], "r²SCAN+rVV10": [-0.85, 1.04, 2.9, 4.7, 6.0], "optB88-vdW": [-0.36, 1.08, 2.5, 4.4, 5.7], "RPBE": [-0.09, 1.03, 3.0, 4.8, 6.1], "bonds_at_the_saddle": "C–C 1.85 Å", "log10_prefactor": 13.9}, {"step": "CCHCHCHCHC* → CCHCHCHCC* + H*", "rev-vdW-DF2": [0.47, 1.58, -1.3, 1.4, 3.4], "r²SCAN+rVV10": [0.55, 1.74, -3.0, 0.0, 2.2], "optB88-vdW": [0.34, 1.5, -0.5, 2.1, 4.0], "RPBE": [0.12, 1.29, 1.7, 4.0, 5.5], "bonds_at_the_saddle": "C–H 1.41 Å", "log10_prefactor": 15.3}, {"step": "CCHCHCHCC* → CCHCHCHC* + C*", "rev-vdW-DF2": [-0.56, 0.9, 4.0, 5.6, 6.7], "r²SCAN+rVV10": [-0.75, 0.92, 3.8, 5.4, 6.6], "optB88-vdW": [-0.4, 1.0, 3.0, 4.8, 6.0], "RPBE": [-0.23, 1.04, 2.5, 4.4, 5.7], "bonds_at_the_saddle": "C–C 1.92 Å", "log10_prefactor": 13.5}, {"step": "Ir* → Ir(s)", "reaction_energy_eV": {"rev-vdW-DF2": -1.83, "r²SCAN+rVV10": -1.93, "optB88-vdW": -1.73, "RPBE": -1.72}}, {"step": "H* + O* → OH*", "times": "11", "rev-vdW-DF2": [0.26, 1.18, 1.0, 3.1, 4.6], "r²SCAN+rVV10": [0.29, 1.33, -0.6, 1.8, 3.5], "optB88-vdW": [0.25, 1.21, 0.7, 2.9, 4.4], "RPBE": [0.2, 1.17, 1.1, 3.2, 4.7], "bonds_at_the_saddle": "O–H 1.43 Å", "log10_prefactor": 13.5}, {"step": "2 OH* → H2O* + O*", "times": "11/2", "rev-vdW-DF2": [-0.49, 0.0, 13.0, 13.1, 13.1], "r²SCAN+rVV10": [-0.47, 0.0, 13.0, 13.1, 13.1], "optB88-vdW": [-0.48, 0.0, 13.0, 13.1, 13.1], "RPBE": [-0.58, 0.0, 13.0, 13.1, 13.1], "bonds_at_the_saddle": "O–H 1.23 Å, H–O 1.20 Å", "log10_prefactor": 13.1}, {"step": "H2O* → H2O(g)", "times": "11/2", "rev-vdW-DF2": [0.53, 0.53, 10.0, 10.8, 11.3], "r²SCAN+rVV10": [0.7, 0.7, 8.2, 9.3, 10.1], "optB88-vdW": [0.52, 0.52, 10.1, 10.9, 11.4], "RPBE": [0.08, 0.08, 13.0, 13.1, 13.1], "log10_prefactor": 15.5}]}, {"dose": "O2", "sum": "CCHCHC(C)CHC* + CCHCHCHC* + 69/4 O2(g) + C* → 13 CO2(g) + 3 H2O(g) + 11/2 O*", "steps": [{"step": "CCHCHC(C)CHC* → CCHCHCCHC* + C*", "rev-vdW-DF2": [0.07, 1.46, -2.2, 0.4, 2.3], "r²SCAN+rVV10": [-0.01, 1.42, -1.8, 0.8, 2.6], "optB88-vdW": [0.04, 1.51, -2.7, 0.1, 2.0], "RPBE": [0.05, 1.61, -3.8, -0.9, 1.2], "bonds_at_the_saddle": "C–C 2.71 Å", "log10_prefactor": 13.3}, {"step": "CCHCHCCHC* → CHCCHCHC* + C*", "rev-vdW-DF2": [0.17, 1.29, -0.2, 2.1, 3.8], "r²SCAN+rVV10": [0.1, 1.31, -0.5, 1.9, 3.6], "optB88-vdW": [0.2, 1.27, -0.1, 2.2, 3.9], "RPBE": [0.21, 1.31, -0.4, 1.9, 3.6], "bonds_at_the_saddle": "C–C 2.23 Å", "log10_prefactor": 13.4}, {"step": "CHCCHCHC* → CCHCHC* + CH*", "note": "Its lowest proposed path had no saddle. Any further barrier is the height of a pose on that path over the lowest one.", "rev-vdW-DF2": [-0.46, 3.3, 4.9, 6.1], "r²SCAN+rVV10": [-0.66, 0.95, 3.2, 4.9, 6.1], "optB88-vdW": [-0.28, 0.99, 2.8, 4.5, 5.8], "RPBE": [-0.27, 0.98, 2.9, 4.6, 5.8], "log10_prefactor": 13.2}, {"step": "CCHCHC* → CHCHC* + C*", "rev-vdW-DF2": [0.53, 1.65, -3.9, -0.9, 1.2], "r²SCAN+rVV10": [0.42, 1.69, -4.3, -1.3, 0.9], "optB88-vdW": [0.54, 1.65, -4.0, -0.9, 1.2], "RPBE": [0.57, 1.69, -4.3, -1.2, 0.9], "bonds_at_the_saddle": "C–C 2.13 Å", "log10_prefactor": 13.6}, {"step": "O2(g) → O2*", "times": "69/4", "rev-vdW-DF2": [-1.59, 0.0, 5.2, 5.1, 5.1], "r²SCAN+rVV10": [-1.55, 0.0, 5.2, 5.1, 5.1], "optB88-vdW": [-1.61, 0.0, 5.2, 5.1, 5.1], "RPBE": [-0.87, 0.0, 5.2, 5.1, 5.1]}, {"step": "O2* → 2 O*", "times": "69/4", "rev-vdW-DF2": [-2.37, 0.13, 11.9, 12.1, 12.3], "r²SCAN+rVV10": [-2.57, 0.22, 10.9, 11.3, 11.6], "optB88-vdW": [-2.37, 0.1, 12.2, 12.4, 12.5], "RPBE": [-2.16, 0.13, 11.8, 12.1, 12.2], "bonds_at_the_saddle": "O–O 1.68 Å", "log10_prefactor": 13.2}, {"step": "CCHCHCHC* + O* → CCHCH(O)CHC*", "rev-vdW-DF2": [0.71, 1.25, -1.2, 1.1, 2.8], "r²SCAN+rVV10": [0.72, 1.4, -2.8, -0.2, 1.6], "optB88-vdW": [0.77, 1.26, -1.2, 1.1, 2.7], "RPBE": [0.76, 1.26, -1.3, 1.0, 2.7], "bonds_at_the_saddle": "C–O 2.01 Å", "log10_prefactor": 12.1}, {"step": "CCHCH(O)CHC* → CCHCHO* + CHC*", "rev-vdW-DF2": [0.11, 0.87, 5.2, 6.7, 7.8], "r²SCAN+rVV10": [0.01, 0.9, 4.9, 6.5, 7.6], "optB88-vdW": [0.09, 0.84, 5.5, 7.0, 8.0], "RPBE": [-0.01, 0.87, 5.2, 6.8, 7.9], "bonds_at_the_saddle": "C–C 2.26 Å", "log10_prefactor": 14.4}, {"step": "CCHCHO* → CCHCO* + H*", "times": "2", "rev-vdW-DF2": [-0.08, 0.65, 7.9, 8.9, 9.6], "r²SCAN+rVV10": [-0.07, 0.68, 7.5, 8.5, 9.3], "optB88-vdW": [-0.04, 0.71, 7.1, 8.3, 9.1], "RPBE": [-0.16, 0.56, 8.8, 9.6, 10.2], "bonds_at_the_saddle": "C–H 1.46 Å", "log10_prefactor": 14.5}, {"step": "CCHCO* → CHC* + CO*", "times": "2", "rev-vdW-DF2": [-0.43, 0.69, 6.9, 8.1, 8.9], "r²SCAN+rVV10": [-0.61, 0.68, 7.0, 8.2, 9.0], "optB88-vdW": [-0.43, 0.67, 7.1, 8.3, 9.1], "RPBE": [-0.52, 0.69, 6.9, 8.2, 9.0], "bonds_at_the_saddle": "C–C 2.06 Å", "log10_prefactor": 14.2}, {"step": "CHCHC* + O* → CCHCHO*", "rev-vdW-DF2": [-0.27, 1.24, 0.0, 2.3, 3.9], "r²SCAN+rVV10": [-0.21, 1.4, -1.7, 0.9, 2.7], "optB88-vdW": [-0.34, 1.2, 0.5, 2.7, 4.2], "RPBE": [-0.44, 1.25, 0.0, 2.3, 3.9], "bonds_at_the_saddle": "C–O 2.19 Å", "log10_prefactor": 13.2}, {"step": "CHC* + O* → CHCO*", "times": "3", "rev-vdW-DF2": [-0.66, 1.32, -1.1, 1.3, 3.0], "r²SCAN+rVV10": [-0.48, 1.48, -2.9, -0.1, 1.8], "optB88-vdW": [-0.74, 1.29, -0.9, 1.5, 3.2], "RPBE": [-0.95, 1.3, -1.0, 1.5, 3.1], "bonds_at_the_saddle": "C–O 2.00 Å", "log10_prefactor": 12.9}, {"step": "CHCO* → CO* + CH*", "times": "3", "rev-vdW-DF2": [-1.31, 0.41, 9.4, 10.1, 10.6], "r²SCAN+rVV10": [-1.49, 0.37, 9.9, 10.5, 10.9], "optB88-vdW": [-1.3, 0.44, 9.2, 9.9, 10.4], "RPBE": [-1.37, 0.39, 9.6, 10.3, 10.8], "bonds_at_the_saddle": "C–C 1.66 Å", "log10_prefactor": 13.7}, {"step": "CH* → C* + H*", "times": "4", "rev-vdW-DF2": [0.47, 1.1, 2.6, 4.5, 5.8], "r²SCAN+rVV10": [0.37, 1.05, 3.2, 4.9, 6.2], "optB88-vdW": [0.5, 1.17, 1.9, 3.9, 5.3], "RPBE": [0.54, 1.17, 1.9, 3.9, 5.3], "bonds_at_the_saddle": "C–H 1.53 Å", "log10_prefactor": 14.2}, {"step": "C* + O* → CO*", "times": "8", "rev-vdW-DF2": [-1.25, 1.87, -6.5, -3.0, -0.6], "r²SCAN+rVV10": [-1.18, 2.06, -8.5, -4.7, -2.0], "optB88-vdW": [-1.36, 1.87, -6.5, -3.0, -0.6], "RPBE": [-1.66, 1.83, -6.0, -2.6, -0.3], "bonds_at_the_saddle": "C–O 1.82 Å", "log10_prefactor": 13.4}, {"step": "CO* + O* → CO2*", "times": "13", "rev-vdW-DF2": [0.8, 1.28, -0.9, 1.5, 3.2], "r²SCAN+rVV10": [0.99, 1.42, -2.3, 0.4, 2.2], "optB88-vdW": [0.75, 1.3, -1.0, 1.4, 3.0], "RPBE": [0.36, 1.35, -1.5, 1.0, 2.7], "bonds_at_the_saddle": "O–C 1.76 Å", "log10_prefactor": 12.8}, {"step": "CO2* → CO2(g)", "times": "13", "rev-vdW-DF2": [0.17, 0.17, 12.3, 12.5, 12.6], "r²SCAN+rVV10": [0.26, 0.26, 11.4, 11.7, 11.9], "optB88-vdW": [0.22, 0.22, 11.8, 12.0, 12.2], "RPBE": [-0.1, 0.0, 13.0, 13.1, 13.1], "log10_prefactor": 14.0}, {"step": "H* + O* → OH*", "times": "6", "values": "as above"}, {"step": "2 OH* → H2O* + O*", "times": "3", "values": "as above"}, {"step": "H2O* → H2O(g)", "times": "3", "values": "as above"}]}]}, "competing_reactions": {"fastest_steps_of_each_reactant_and_ligand": {"Ir(EtCp)(chd)*": [{"step": "Ir(EtCp)(chd)* → Ir(chd)* + (EtCp)*", "values": "as above"}, {"step": "Ir(EtCp)(chd)* → Ir(cyclo[CH2CHCHCHCHCH])(EtCp)* + H*", "rev-vdW-DF2": [-2.67, 0.52, 8.6, 9.6, 10.2], "r²SCAN+rVV10": [-2.94, 0.67, 7.0, 8.2, 9.1], "optB88-vdW": [-2.51, 0.51, 8.7, 9.6, 10.2], "RPBE": [-1.53, 0.06, 13.0, 13.1, 13.1], "bonds_at_the_saddle": "C–H 1.61 Å", "log10_prefactor": 14.1}, {"step": "Ir(EtCp)(chd)* → Ir(cyclo[C(CHCH3)CHCHCHCH])(chd)* + H*", "rev-vdW-DF2": [-2.99, 0.61, 8.1, 9.1, 9.9], "r²SCAN+rVV10": [-3.33, 0.62, 7.9, 9.0, 9.8], "optB88-vdW": [-2.77, 0.73, 6.8, 8.0, 9.0], "RPBE": [-1.42, 0.77, 6.4, 7.7, 8.7], "bonds_at_the_saddle": "C–H 1.44 Å", "log10_prefactor": 14.5}, {"step": "Ir(EtCp)(chd)* → Ir(EtCp)(chd)(g)", "rev-vdW-DF2": [1.29, 1.29, 5.0, 7.3, 9.0], "r²SCAN+rVV10": [1.71, 1.71, 0.5, 3.6, 5.8], "optB88-vdW": [1.39, 1.39, 3.9, 6.4, 8.2], "RPBE": [-0.55, 0.0, 13.0, 13.1, 13.1], "log10_prefactor": 18.7}], "O2*": [{"step": "O2* → 2 O*", "values": "as above"}, {"step": "O2* → O2(g)", "rev-vdW-DF2": [1.59, 1.59, 0.3, 3.2, 5.1], "r²SCAN+rVV10": [1.55, 1.55, 0.8, 3.6, 5.5], "optB88-vdW": [1.61, 1.61, 0.2, 3.0, 5.0], "RPBE": [0.87, 0.87, 8.0, 9.5, 10.5], "log10_prefactor": 17.2}], "(EtCp)*": [{"step": "(EtCp)* → cyclo[C(CHCH3)CHCHCHCH]* + H*", "values": "as above"}, {"step": "(EtCp)* + O* → cyclo[C(CHCH3)CHCHCHCH]* + OH*", "rev-vdW-DF2": [-0.3, 1.06, 3.0, 4.8, 6.0], "r²SCAN+rVV10": [-0.4, 1.13, 2.3, 4.2, 5.5], "optB88-vdW": [-0.25, 1.07, 3.0, 4.7, 6.0], "RPBE": [-0.16, 1.02, 3.4, 5.1, 6.3], "bonds_at_the_saddle": "C–H 1.43 Å, H–O 1.15 Å", "log10_prefactor": 14.1}], "chd*": [{"step": "chd* → cyclo[CH2CHCHCHCHCH]* + H*", "rev-vdW-DF2": [-0.48, 0.44, 9.2, 9.8, 10.3], "r²SCAN+rVV10": [-0.6, 0.4, 9.6, 10.2, 10.6], "optB88-vdW": [-0.42, 0.53, 8.2, 9.0, 9.6], "RPBE": [-0.35, 0.56, 7.9, 8.8, 9.4], "bonds_at_the_saddle": "C–H 1.48 Å", "log10_prefactor": 13.7}, {"step": "chd* → chd(g)", "rev-vdW-DF2": [2.53, 2.53, -7.9, -3.2, 0.0], "r²SCAN+rVV10": [2.96, 2.96, -12.5, -7.0, -3.3], "optB88-vdW": [2.38, 2.38, -6.3, -1.9, 1.1], "RPBE": [0.81, 0.81, 10.5, 11.9, 12.9], "log10_prefactor": 19.0}]}, "the_precursor_alone": {"about": "One dose and purge of the precursor on the clean face at 400 °C, in rev-vdW-DF2's simulation.", "gases_given_off_less_taken_up_per_nm2": {"H2(g)": 7.2, "Ir(EtCp)(chd)(g)": -1.4, "C6H6(g)": 0.3}, "left_on_each_nm2": {"CCHCHC(C)CHC*": 1.3, "CCHCHCHC*": 1.1, "CCHCHC*": 0.45, "C*": 0.38}, "one_of_its_routes": "Ir(EtCp)(chd)(g) → Ir(s) + C6H6(g) + CCHCHC(C)CHC* + 4 H2(g)", "steps": [{"step": "Ir(EtCp)(chd)(g) → Ir(EtCp)(chd)*", "values": "as above"}, {"step": "Ir(EtCp)(chd)* → Ir(chd)* + (EtCp)*", "values": "as above"}, {"step": "Ir(chd)* → Ir(cyclo[CH2CHCHCHCHCH])* + H*", "values": "as above"}, {"step": "(EtCp)* → cyclo[C(CHCH3)CHCHCHCH]* + H*", "values": "as above"}, {"step": "Ir(cyclo[CH2CHCHCHCHCH])* → Ir* + cyclo[CH2CHCHCHCHCH]*", "values": "as above"}, {"step": "cyclo[C(CHCH3)CHCHCHCH]* → cyclo[C(CHCH2)CHCHCHCH]* + H*", "values": "as above"}, {"step": "cyclo[C(CHCH2)CHCHCHCH]* → cyclo[C(CHCH)CHCHCHCH]* + H*", "values": "as above"}, {"step": "cyclo[C(CHCH)CHCHCHCH]* → cyclo[C(CHC)CHCHCHCH]* + H*", "values": "as above"}, {"step": "cyclo[C(CHC)CHCHCHCH]* → cyclo[C(CHC)CCHCHCH]* + H*", "values": "as above"}, {"step": "cyclo[CH2CHCHCHCHCH]* → C6H6* + H*", "values": "as above"}, {"step": "cyclo[C(CHC)CCHCHCH]* → cyclo[C(CHC)CCCHCH]* + H*", "values": "as above"}, {"step": "cyclo[C(CHC)CCCHCH]* → CCHCHC(C)CHC*", "values": "as above"}, {"step": "C6H6* → C6H6(g)", "rev-vdW-DF2": [2.29, 2.29, -6.0, -1.8, 1.1], "r²SCAN+rVV10": [2.73, 2.73, -10.8, -5.8, -2.3], "optB88-vdW": [2.04, 2.04, -3.4, 0.3, 2.9], "RPBE": [0.5, 0.5, 13.0, 13.1, 13.1], "log10_prefactor": 18.3}, {"step": "2 H* → H2*", "times": "4", "rev-vdW-DF2": [0.96, 1.01, 4.0, 6.0, 7.3], "r²SCAN+rVV10": [1.18, 1.19, 2.2, 4.4, 6.0], "optB88-vdW": [0.88, 0.95, 4.7, 6.5, 7.8], "RPBE": [0.77, 0.93, 4.9, 6.7, 7.9], "bonds_at_the_saddle": "H–H 0.76 Å", "log10_prefactor": 14.9}, {"step": "H2* → H2(g)", "times": "4", "rev-vdW-DF2": [0.05, 0.05, 11.1, 11.0, 11.0], "r²SCAN+rVV10": [0.06, 0.06, 11.0, 10.9, 10.9], "optB88-vdW": [0.06, 0.06, 11.0, 10.9, 10.9], "RPBE": [-0.02, 0.0, 11.8, 11.6, 11.5], "log10_prefactor": 11.4}, {"step": "Ir* → Ir(s)", "values": "as above"}]}, "by_thermodynamics": {"about": "Each reactant's most favourable overall reaction by itself or with the film, whatever its rate, among the calculated solids and this network's gases, by rev-vdW-DF2's free energy at 300 °C.", "Ir(EtCp)(chd)": {"reaction": "Ir(EtCp)(chd)(g) → Ir(s) + 35/4 C(s) + 17/4 CH4(g)", "electronic energy, and free energy at 200, 300 and 400 °C with each gas at 1 bar, in eV": {"rev-vdW-DF2": [-5.58, -7.75, -8.15, -8.54], "r²SCAN+rVV10": [-5.75, -7.93, -8.33, -8.71], "optB88-vdW": [-5.77, -7.94, -8.34, -8.73], "RPBE": [-4.66, -6.84, -7.24, -7.62]}, "agreement": "The functionals agree on the sign at 300 °C, where they differ by up to 1.10 eV, or 14% of its mean size."}, "O2": {"reaction": "Ir(s) + O2(g) → IrO2(s)", "electronic energy, and free energy at 200, 300 and 400 °C with each gas at 1 bar, in eV": {"rev-vdW-DF2": [-2.81, -1.81, -1.61, -1.41], "r²SCAN+rVV10": [-2.98, -1.98, -1.78, -1.58], "optB88-vdW": [-3.06, -2.06, -1.87, -1.67], "RPBE": [-1.8, -0.8, -0.61, -0.41]}, "agreement": "The functionals agree on the sign at 300 °C, where they differ by up to 1.26 eV, or 86% of its mean size."}}, "decomposition_in_the_gas": {"method": "Single points in Gaussian bases in our DFT code, on PBE0-D3(BJ) structures, for the single steps that a search with the learned potential OrbMol-v2 found likeliest. Saddles have transition-state theory's rates, and bonds that break without one a ceiling, from rejoining at every collision. The rates are for 10 Pa of the vapour in 100 Pa of N2, and are forward ones alone, so less is lost where the products rejoin. Surfaces, chains and routes of several steps aren't counted, and can be far faster. Against 5 measured rates of silanes' and aluminium alkyls' eliminations at high pressure, the rates were off by a mean factor of 18.1 in ωB97M-V, 19.8 in PBE0-D3(BJ) and 86.0 in r²SCAN-D4. As free-energy barriers, in ωB97M-V, 8 differences between them of over 0.2 eV (0.68 on average) were 29% off, and 100% had the right sign. So ωB97M-V missed our pass mark (tenfold, with differences under 50% off and 85% right in sign). No transition metal's rate was checked, nor the slowing at low pressure. These rates aren't in the simulation.", "Ir(EtCp)(chd)": {"fastest_at_400_°C": "Ir(EtCp)(chd) → Ir(cyclo[C(CH2)CHCHCHCH])(chd) + CH3", "doubts": ["A cyclic diene can pass its hydrogens to the metal and on to another ligand, or lose them as H2, in several steps, which the total lacks."], "log10 of a ceiling on the calculated channels' forward rate per second at 200, 300 and 400 °C": {"ωB97M-V": [-18.8, -12.1, -7.4], "PBE0-D3(BJ)": [-17.1, -10.7, -6.2], "r²SCAN-D4": [-13.6, -7.8, -3.8], "ωB97M(2)": [-19.1, -12.3, -7.6], "CCSD(T)": [-18.1, -11.6, -7.0]}}, "O2": {"fastest_at_400_°C": "O2 → 2 O", "log10 of a ceiling on the calculated channels' forward rate per second at 200, 300 and 400 °C": {"ωB97M-V": [-48.3, -38.7, -32.0], "PBE0-D3(BJ)": [-49.1, -39.4, -32.5], "r²SCAN-D4": [-51.4, -41.2, -34.1], "ωB97M(2)": [-47.9, -38.4, -31.7], "CCSD(T)": [-45.8, -36.6, -30.2]}}}}, "simulated_growth": {"about": "Simulated every 25 °C. Growth is the metal's atoms a nm² in the last cycle, and counts from 0.15. It's unlimited, as in chemical vapour deposition, if it's over 30 or if a dose of the precursor by itself still deposits over a quarter as much after 200 to 1,900 s of it, on the shared steps, which lack any traps or routes that this cycle's add. That deposit may then still be changing, by tenfold or more. What one reactant deposits otherwise is named at about that share, and etching is a net loss of the metal. Such rates assume an endless supply of gas. Self-limited growth needn't be saturated, since the cycle may clear the residues that stop a reactant by itself. A window is where growth is self-limited, the metal's share of the deposit is within 9 at.% of the film's, the precursor doesn't go on depositing with its residues, and no foreign solid is named. One is named only if it's favoured at the end of every dose (in unlimited growth, of the precursor's), among the elements and the incomplete set of compounds, nearly all binary, that were calculated. The face also has to hold over one atom a nm² of each of its foreign elements, even if only in whole ligands, so a solid may be favoured within a window too. Of several, the one that gains most for each of its atoms is named, though another may be more stable. All four functionals put every checked deposition from a halide, a carbonyl or RuO4 too far uphill, by about half of its enthalpy's mean size, so a lack of growth, or etching, may be false even where they agree.", "doubt": "The precursor's carbon has no sink in the model's main runs, so any that stays shuts the face, and limits the growth by assumption. A lack of deposition by the precursor alone, or a window's upper end, is therefore no sign that it's stable. In the other limit, if its carbon can also become graphite with no barrier, which may be too easy, the precursor alone first goes on depositing at 350 °C in rev-vdW-DF2. Only bare C atoms and chains become graphite, so any other fragments can jam the face, and delay that by over 100 K. IrO2 or IrO3 leaves as fast as its vapour pressure in the model allows at 325 to 650 °C in rev-vdW-DF2; 500 to 650 °C in r²SCAN+rVV10; 325 to 650 °C in optB88-vdW. That rate is an upper bound, and the pressure can be several powers of ten off, so any etching, onset or end of growth there is unsure. Up to 400 °C the film is etched as IrO3 in only some functionals (375 to 400 °C in rev-vdW-DF2; 50 to 400 °C in RPBE), so that may be their error. At 50 °C that gas's vapour pressure is about 1e-21 Pa in rev-vdW-DF2, 1e-30 Pa in r²SCAN+rVV10, 1e-22 Pa in optB88-vdW and 1e2 Pa in RPBE. Whether rev-vdW-DF2 has a window rests on which adsorbates are assumed to crowd each other.", "rev-vdW-DF2": {"outcomes": {"50 to 125 °C": "no growth of Ir, with solid C favoured", "150 to 250 °C": "no growth of Ir, with solid IrO2 favoured", "275 to 350 °C": "self-limited growth", "375 to 650 °C": "etching"}, "°C": [100, 150, 200, 250, 300, 350, 400], "Ir in a cycle": [0, 0, 0, 0, 1.3, 0.99, -5.2], "Ir from the precursor alone, with no sink for its carbon": [0, 0, 0, 0, 0, 0, 0], "Ir from the precursor alone, if its residues can form solids, and its carbon graphite, with no barrier": [0, 0, 0, 0, 0, 0.45, 3.6], "C left in broken ligands by its first dose": [16, 17, 17, 16, 17, 17, 17], "at_250_°C_where_the_cycles_give_no_growth": {"left_on_each_nm2": {"O*": 11, "CCHCHC*": 1.9, "CCHCHC(C)CHC*": 1.4}}}, "r²SCAN+rVV10": {"outcomes": {"50 °C": "no growth of Ir, with solid IrO2 favoured", "75 to 275 °C": "no growth of Ir, with solid C favoured", "300 to 550 °C": "self-limited growth", "575 to 650 °C": "etching"}, "°C": [100, 150, 200, 250, 300, 350, 400], "Ir in a cycle": [0, 0, 0, 0, 0.35, 1.5, 1.6], "Ir from the precursor alone, with no sink for its carbon": [0, 0, 0, 0, 0, 0, 0], "Ir from the precursor alone, if its residues can form solids, and its carbon graphite, with no barrier": [0, 0, 0, 0, 0, 0, 2.2], "C left in broken ligands by its first dose": [17, 17, 18, 17, 17, 18, 18], "at_275_°C_where_the_cycles_give_no_growth": {"left_on_each_nm2": {"O*": 12, "CCHCHC*": 4.2, "CCHCHC(C)CHC*": 0.099}, "most_limiting_step": "The face is still slowly filling with C, of which the doses remove less than they bring."}}, "optB88-vdW": {"outcomes": {"50 °C": "no growth of Ir, with solid IrO2 favoured", "75 to 100 °C": "no growth of Ir, with solid C favoured", "125 to 250 °C": "no growth of Ir, with solid IrO2 favoured", "275 °C": "self-limited growth, with solid IrO2 favoured", "300 to 375 °C": "self-limited growth", "400 °C": "no growth of Ir", "425 to 650 °C": "etching"}, "°C": [100, 150, 200, 250, 300, 350, 400], "Ir in a cycle": [0, 0, 0, 0, 1.2, 1.8, -0.051], "Ir from the precursor alone, with no sink for its carbon": [0.018, 0, 0, 0, 0, 0, 0], "Ir from the precursor alone, if its residues can form solids, and its carbon graphite, with no barrier": [0.018, 0, 0, 0, 0, 0.87, 4.6], "C left in broken ligands by its first dose": [10, 15, 17, 17, 18, 18, 18], "at_250_°C_where_the_cycles_give_no_growth": {"left_on_each_nm2": {"O*": 9.0, "CCHCHC(C)CHC*": 2.2, "IrO3*": 0.63, "CCHCHC*": 0.54}, "most_limiting_step": "None was confirmed. Making CCHCHC(C)CHC* → CCHCHCCHC* + C* ten times faster both ways raises the growth a few cycles later from 0.00019 to 0.00063, the most of 2 tried that pile up no residue, but that gain fades. Over the last 20 of 200 more cycles the mean growth is -4.5e-05 with that haste, and 8.8e-05 without. No other step was followed so long."}}, "RPBE": {"outcomes": {"50 to 650 °C": "etching"}, "°C": [100, 150, 200, 250, 300, 350, 400], "Ir in a cycle": [-40, -280, -1300, -4600, -12000, -26000, -49000], "Ir from the precursor alone, with no sink for its carbon": [0, 0, 0, 0, 0, 0, 0], "Ir from the precursor alone, if its residues can form solids, and its carbon graphite, with no barrier": [0, 0, 0, 0, 0, 0, 0], "C left in broken ligands by its first dose": [0, 0, 0, 0, 0, 0, 0]}, "rev-vdW-DF2, if every adsorbate crowds every other": {"50 °C": "no growth of Ir, with solid IrO2 favoured", "75 to 300 °C": "no growth of Ir, with solid C favoured", "325 to 525 °C": "etching, with solid C favoured", "550 to 650 °C": "etching"}}, "one_simulated_cycle": {"about": "Cycle 3 of rev-vdW-DF2's simulation at 325 °C, on each nm². Only the largest amounts are given.", "doses": [{"dose": "Ir(EtCp)(chd)", "gases_given_off_less_taken_up": {"H2O(g)": 4.5, "H2(g)": 3.4, "Ir(EtCp)(chd)(g)": -1.5, "CO2(g)": 0.97, "C6H6(g)": 0.25, "CO(g)": 0.014}, "left_after_its_purge": {"O*": 2.2, "CCHCHC(C)CHC*": 1.4, "CCHCHCHC*": 1.2, "C*": 0.28, "CCHCHC*": 0.14}}, {"dose": "O2", "gases_given_off_less_taken_up": {"O2(g)": -22, "CO2(g)": 17, "H2O(g)": 4.1, "IrO3(g)": 0.12, "H2(g)": 0.02}, "left_after_its_purge": {"O*": 8.7}}]}, "simulated_window_up_to_400_°C": {"rev-vdW-DF2": "275 to 350 °C", "r²SCAN+rVV10": "300 to 400 °C", "optB88-vdW": "300 to 375 °C", "RPBE": "none", "agreement": "The functionals disagree on whether there is one.", "rev-vdW-DF2, if every adsorbate crowds every other": "none", "rev-vdW-DF2, if the steps whose tops weren't found have no barrier": "275 to 350 °C", "what the precursor's own deposition leaves of each window if its carbon can also become graphite with no barrier": {"rev-vdW-DF2": "275 to 325 °C", "r²SCAN+rVV10": "300 to 375 °C", "optB88-vdW": "300 to 325 °C"}, "caveat": "Within rev-vdW-DF2's window, a long dose of the precursor by itself favours solid C. It might go on decomposing on that solid, which the model can't show, so a real window may end far lower.", "solids_within_a_cycle": "At 325 °C rev-vdW-DF2 favours solid C after Ir(EtCp)(chd), by 0.67 eV an atom; and IrO2 after O2, by 0.40 eV an atom. The model keeps such atoms on top, for another dose to remove, so a real film may be less pure, or that solid.", "self-limited growth, without the window's other conditions": {"rev-vdW-DF2": "275 to 350 °C", "r²SCAN+rVV10": "300 to 400 °C", "optB88-vdW": "275 to 375 °C", "RPBE": "none"}}}